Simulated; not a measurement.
{"material": "amorphous Hf₃₁Al₃₀Si₂₁Y₁₈ oxide", "nominal_atomic_percent": {"Al": 10.87, "Hf": 11.23, "O": 63.77, "Si": 7.61, "Y": 6.52}, "how_its_cells_were_made": "The learned potential PET-MAD-S 1.6 cooled 6 melts of about 100 atoms (starting temperature 4200 to 4400 K) at 93 to 98 K/ps, with its pressure corrected to DFT's, to 45% of their starting temperature, and then to 300 K in a few ps. VASP, in r²SCAN+rVV10 without spin, then relaxed each glass's atoms and volume at 0 K. Springs kept the hot anions from pairing. So fast a quench leaves more disorder than a real glass has, and the composition may really crystallise or unmix.", "cell": "Number 6 of 6. One cell's values scatter about the glass's.", "atoms_in_the_cell": {"Al": 10, "Hf": 11, "O": 62, "Si": 8, "Y": 6}, "structure": {"method": "A learned potential's quench, last relaxed in r²SCAN+rVV10 by our DFT code.", "cubic_cell_side_angstrom": 10.676, "positions_angstrom": {"Al": [[10.31, 4.37, 8.59], [3.09, 7.58, 7.29], [1.01, 2.2, 9.2], [8.83, 8.36, 9.97], [6.09, 7.79, 6.39], [7.51, 10.51, 9.42], [9.2, 6.93, 7.26], [4.41, 10.39, 1.9], [3.28, 9.96, 10.3], [0.2, 7.5, 2.11]], "Hf": [[5.76, 5.29, 4.52], [9.79, 2.75, 1.64], [2.55, 5.37, 1.87], [7.31, 2.25, 4.19], [6.29, 6.91, 9.15], [0.84, 0.74, 4.37], [5.51, 0.65, 7.08], [2.6, 8.47, 3.79], [6.24, 9.82, 4.17], [0.96, 7.4, 9.77], [2.26, 2.26, 1.56]], "O": [[8.24, 2.53, 5.91], [3.81, 7.07, 2.34], [3.42, 1.02, 6.59], [6.31, 8.32, 2.33], [5.61, 4.97, 6.51], [6.0, 0.28, 2.16], [3.4, 4.91, 4.25], [9.19, 10.17, 9.76], [4.42, 9.04, 0.69], [6.77, 2.65, 1.88], [1.7, 9.26, 10.15], [1.92, 9.87, 4.89], [5.69, 2.56, 7.6], [1.32, 0.78, 8.2], [3.16, 0.48, 0.97], [9.5, 5.21, 7.33], [6.13, 4.81, 9.15], [6.2, 5.55, 2.49], [7.4, 0.33, 7.76], [1.1, 4.81, 5.57], [8.64, 4.05, 0.52], [1.37, 6.7, 0.94], [5.64, 1.05, 5.12], [0.28, 2.09, 5.64], [1.34, 8.96, 2.35], [5.59, 3.33, 4.19], [7.44, 7.2, 7.39], [9.09, 3.1, 3.41], [8.68, 1.02, 1.33], [2.14, 6.72, 8.43], [10.0, 2.63, 8.56], [2.73, 2.61, 10.06], [10.39, 5.49, 9.98], [5.39, 6.7, 0.25], [3.74, 3.62, 1.8], [7.8, 5.34, 4.65], [7.07, 8.78, 9.64], [4.85, 7.43, 7.75], [2.5, 9.2, 7.33], [3.93, 10.66, 8.81], [0.52, 1.82, 0.19], [9.77, 8.25, 3.36], [6.59, 0.93, 10.4], [2.6, 1.71, 3.56], [5.6, 7.28, 4.8], [1.02, 3.88, 1.87], [3.8, 4.21, 8.12], [7.8, 8.59, 4.82], [10.03, 8.25, 0.6], [2.74, 7.1, 5.58], [3.17, 5.16, 10.56], [9.95, 10.25, 5.29], [4.21, 9.65, 3.45], [9.9, 7.76, 8.66], [9.57, 6.09, 1.88], [9.95, 7.61, 5.87], [0.37, 1.18, 2.48], [8.09, 6.6, 10.37], [7.77, 0.38, 3.9], [1.48, 6.5, 3.48], [5.7, 9.48, 6.19], [1.35, 3.98, 8.67]], "Si": [[5.06, 7.69, 1.49], [9.17, 5.57, 0.38], [5.4, 4.12, 7.84], [7.05, 1.19, 1.25], [2.82, 4.12, 9.39], [9.44, 8.76, 4.88], [2.12, 5.75, 4.85], [2.67, 0.06, 7.67]], "Y": [[5.72, 4.31, 0.88], [9.46, 1.11, 7.04], [0.02, 10.36, 0.79], [9.7, 4.14, 5.32], [3.76, 2.64, 5.04], [7.87, 6.93, 3.14]]}}, "density": {"method": "The volume that VASP's r²SCAN+rVV10 gave after the learned potential's quench.", "known_error": "It was 4% from the measured density (root mean square) in 45 oxide glasses and dense films.", "g_per_cm3": 5.44}, "thermal_conductivity": {"method": "Calculated by the harmonic theory of Allen and Feldman, in r²SCAN+rVV10 without spin, by our plane-wave PAW DFT code. That relaxed the cell's atoms again at its volume, to 0.003 eV/Å, and found its force constants by perturbation theory, at 500 eV and Γ. They were interpolated to 4×4×4 wavevectors, with the long-ranged forces of the Born charges. A mode's diffusivity sums its couplings to the others by the heat flux, and we gave that sum's delta function a Gaussian's standard deviation of 1.3 meV, which is four spacings of the lower half of the modes. The modes have Bose–Einstein statistics, and the structure is frozen at every temperature. Anharmonicity, the long free paths of sound waves, any electrons' heat and a film's interfaces are left out.", "known_error": "It usually reads low, and it failed its check on films. For about 55 bulk oxide glasses at room temperature, it gave a median 0.8 of the measured value, and 0.65 to 1.1 for eight in ten. About a quarter of those were measured as diffusivities, which we multiplied by our own heat capacities. For 19 oxide and nitride films the median was 0.8 too, but that range was 0.5 to 1.6, and it predicted the changes between one laboratory's films no better than assuming none. In–Zn and In–Ga–Zn oxides read 0.45 to 0.75, and no oxide of Hf or Zr could be checked. Other temperatures are nearly unchecked, and the cold values can be much lower still, as Si₃N₄'s was at 100 K.", "at_300_k_w_per_m_k": 0.764, "along_x_y_and_z_at_300_k_w_per_m_k": [0.735, 0.822, 0.736], "by_temperature_w_per_m_k": {"100 K": 0.364, "150 K": 0.513, "200 K": 0.624, "250 K": 0.705, "300 K": 0.764, "400 K": 0.841, "500 K": 0.886, "600 K": 0.914}}, "dielectric_response": {"method": "Perturbation theory in r²SCAN+rVV10 by our DFT code, on a shifted 2×2×2 mesh, with the ions' part from the harmonic modes at Γ. One soft mode can dominate that part in a cell.", "known_error": "These weren't themselves checked against measurements. In 356 oxide cells both constants were a median 2% above those of a method in VASP, whose static constant erred by about 25% against measured oxides. That one was 1.6 to 1.8 times too high for five of nine films with much La or Zr, and only 0.4 to 0.6 of the four highest measured constants, those of Nb₂O₅, SrTa₂O₆, LaLuO₃ and a bismuth borate.", "electronic_dielectric_constant": 3.33, "static_dielectric_constant": 12.7, "mean_born_charges_e": {"Al": 2.85, "Hf": 4.66, "O": -2.08, "Si": 3.33, "Y": 3.79}}, "run_times": ["r²SCAN+rVV10 relaxation, perturbation theory with a field and Allen–Feldman sums in our DFT code (97 atoms): 517 s on 16 vCPUs (AMD EPYC)."]}